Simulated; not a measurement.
{"formula": "BiSiTe3", "space_group": "R-3", "property": "point defect", "of": {"defect": "Bi vacancy"}, "method": {"name": "HSE06 supercell at one k-point, with the atoms held where r²SCAN+rVV10 left them after a search in PBEsol, and corrected for its size", "program": "VASP 6.6.1, with our DFT code for the band gap and the permittivities, and pydefect 0.10.1 for the correction", "known_error": "This sort of defect wasn't checked systematically, but donors' levels deeper than 0.1 eV were 0.3 eV from measured ones on average, and anion vacancies' 0.5 eV; it binds localised holes less deeply than our study in r²SCAN, by up to 2 eV in the widest gaps."}, "notes": ["Charges from +3 to −3 were calculated, in a supercell of 50 atoms whose images lie 11.1 Å apart. There, at one mean-value k-point, away from Γ, VASP relaxed 23 defect structures with PBEsol, and then, with r²SCAN+rVV10, the best at each charge that the defect held. A relaxation stops, often at its first step in the second functional, once it is predicted to gain under 4 meV more in the first or 8 meV in the second, and that gain is counted. One that runs out of steps may have up to 50 meV left. The size correction (after Kumagai and Oba) uses a static permittivity of 10 to 33 by axis.", "Only the nearest neighbours are listed, so longer bonds may be left out.", "The remaining notes are on the crystal's structure and ground state.", "The ground state's two gaps alone don't show whether spin–orbit coupling has inverted the bands.", "Without spin–orbit coupling, the gap in r²SCAN+rVV10 of a compound of Pb, Bi or Po can be far wider than the real one, as it is in PbTe and Bi₂Te₃.", "With spin–orbit coupling a gap in r²SCAN+rVV10 is usually too narrow, unless the bands are inverted, so it needn't be nearer the real one than the gap without."], "caution": "Some of these results are doubtful; see the notes after them.", "values": {"host_band_gap_eV": 1.24, "stable_charges": null, "transition_levels": [{"charges": "0/-3", "above_valence_band_eV": null, "below_conduction_band_eV": null}]}, "structure": {"cell": {"a": 7.302, "c": 21.84}, "sites": [["Bi", "6c", 0, 0, 0.1671], ["Si", "6c", 0, 0, 0.4471], ["Te", "18f", 0.002, 0.3272, 0.591]], "relaxed_in": "r²SCAN+rVV10", "starting_structure": "a calculated one from the Open Quantum Materials Database"}, "ground_state": {"method": "r²SCAN+rVV10", "program": "our DFT code", "energy_above_hull_meV_per_atom": 0, "magnetic_order": "none"}, "notes_on_the_results": {"notes": ["From another starting structure this defect rearranged the whole cell, so a lower form exists, its energies are upper limits, and its levels may be wrong.", "VASP then ran HSE06 on six of the defect's structures and on the perfect cell, with the atoms held. Those are the states that were stable in r²SCAN or might become so, and the hybrid hasn't tested any other charge. The valence-band top is the perfect cell's highest level, moved by r²SCAN's step from its k-point to the true top, and the gap of 1.2 eV is HSE06's by our DFT code. These values leave out spin–orbit coupling, which narrows the ground state's gap by 0.73 eV.", "As the Fermi level rises through the gap, the defect's charge seems to go from 0 to −3. (0/−3) isn't settled: at a charge of −1, a further hole may well be held like the one before it, but this method can't show by how much. The charge of 0 may not be stable at all, since the state at a charge of −1 may lie lower. No positive state was found to be stable in the gap (though the crossing (+1/0) lies only 0.25 eV inside the valence band).", "Counting from the valence-band top, the study from r²SCAN+rVV10's energies, in the same gap, has (0/−1) not settled; (−1/−2) not settled; (−2/−3) at 0.15 eV. That study's energy at a charge of −2 isn't plain r²SCAN's, whose self-interaction tends to spread a carrier. The trapped hole's energy is taken from its orbital, as calculated in the same structure without that carrier. Not all of that study's levels are settled.", "At a charge of 0, with one unpaired electron, one Te atom nearby moves 1.0 Å towards the site, and then has 1 Si at 2.61 Å and 1 Te at 2.82 Å, while one other Te atom moves 0.9 Å towards the site. At a charge of −3, its 6 nearest Te (at first 3.16 Å away) move about 0.05 Å inwards.", "At a charge of 0 a carrier has a wide orbital, which in so small a cell gains up to 0.08 eV too much by exchange with itself, so it may be bound that much less.", "These further numbers aren't settled. By HSE06's own states, at +1, 0, −1, −2 and −3, (−1/−2) lies 0.00 eV inside the valence band, and (0/−3) lies 0.19 eV above the valence-band top. The energy of so spread a hole depends on the cell. At its one k-point, the perfect crystal's highest filled level lies 0.34 eV below the valence-band top, and the hole gains up to 0.08 eV by exchange with itself.", "The study in r²SCAN has these doubts, which the hybrid hasn't tested. Two or more of the vacancy's holes can bond the anions around it in many ways, and the search began from few of those. In our tests on cations' vacancies a wider one lowered some states by over 1 eV, and changed the stable charges of 25 of 38, mostly by adding a positive one low in the gap. So at the charges that hold that many holes the energy may be too high, and a stable charge or a level may be missing or wrong.", "The remark that a lower form exists rests on a run at a charge of −5, beyond the charges that were calculated here. So a further charge may be stable, but that doesn't show a lower form at any of these."]}, "run_times": {"this_property": ["Our DFT code, r²SCAN single point, 2 runs (10 atoms): 7 s (32 k-points) and 12 s (5×5×5 k-mesh) on 4 vCPUs (AMD EPYC).", "Our DFT code, r²SCAN single point with band energies, 3 runs (10 atoms): from 7 s (32 k-points, bands at 4 k-points) to 21 s (32 k-points, bands at 51 k-points) on 4 vCPUs (AMD EPYC), summing to 38 s.", "Our DFT code, HSE06 single point with band energies (10 atoms, 4×4×4 k-mesh, bands at 2 k-points): 1.7 min on 16 vCPUs (AMD EPYC).", "Our DFT code, r²SCAN DFPT Γ-point phonons, permittivity and Born charges with their ground state (10 atoms, 81 k-points, further k-points of its own for the field's response): 97 s on 16 vCPUs (AMD EPYC).", "pydefect, finite-size charge corrections, 34 runs: 2 to 4 s each on 4 vCPUs, summing to 77 s.", "Its runs, timed or not, include those on the perfect crystal, and the semilocal search for the defect's structures."]}}